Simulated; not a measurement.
{"formula": "PdAu4In", "space_group": "C2/m", "property": "orbital make-up of the electronic states", "method": {"name": "r²SCAN, with Löwdin's projections of the states", "program": "our DFT code", "known_error": "In our tests on 61 crystals, our DFT code and VASP agreed within 0.05 eV on a centre and 1 point on a share nine times in ten, but another choice of orbitals often changes a share by 10 to 60% of itself, and typically moves a centre by 0.1 eV, or by 0.3 for an early metal's d and 0.7 for a metal's p."}, "notes": ["Our DFT code projects the states on free atoms' orbitals, made orthogonal by Löwdin's method, and our own script averages over energy, so counts and shares are approximate.", "A shell's centre is the mean energy of the middle 80% of its filled states, over all its element's atoms, and its marks are the means around their 10% and 90% points. Its count includes its share of the bonds, so a formally empty shell has one too.", "Energies are from the Fermi level, and states are counted down to −12 eV, or −17 for In 5s and In 5p. A shell may have gaps between its marks, so its centre is a mean and needn't be a level. Weight in a distant band can pull a mark far out, and the centre too.", "Densities of states are of both spins, and are converged to about 5%, except beside narrow peaks and in dips. Those at the Fermi level are averaged over about 0.1 eV, so beside a steep edge they take in its tail.", "The rest of the states lies in shells that aren't named, such as most elements' outer s, or in no orbital, as between the atoms. Most metals' empty p shells aren't projected on, so their neighbours' counts and shares take in part of that weight.", "These states are calculated without spin–orbit coupling, which would split Au 5d and In 5p."], "structure": {"cell": {"a": 9.467, "b": 4.169, "c": 5.734, "beta": 111.51}, "sites": [["Pd", "2a", 0, 0, 0], ["Au", "4i", 0.3343, 0, 0.6695], ["Au", "4i", 0.3351, 0, 0.1628], ["In", "2c", 0, 0, 0.5]], "relaxed_in": "r²SCAN", "starting_structure": "a calculated one from the Alexandria database"}, "values": {"filled_shells": {"Pd 4d": {"electrons_per_atom": 9.4, "centre_eV": -2.53, "lower_mark_eV": -5.0, "upper_mark_eV": -1.4}, "Au 5d": {"electrons_per_atom": 9.7, "centre_eV": -4.61, "lower_mark_eV": -6.3, "upper_mark_eV": -2.6}, "In 5s": {"electrons_per_atom": 1.3, "centre_eV": -6.25, "lower_mark_eV": -9.1, "upper_mark_eV": -0.9}, "In 5p": {"electrons_per_atom": 2.3, "centre_eV": -4.4, "lower_mark_eV": -7.5, "upper_mark_eV": -0.7}}, "states_at_the_fermi_level_per_eV_per_atom": 0.3, "mean_states_per_eV_per_atom_in_ranges_from_the_fermi_level": {"−1.5 to 0 eV": 0.4, "−0.3 to 0 eV": 0.27, "0 to 0.3 eV": 0.33, "0 to 1.5 eV": 0.29}, "shares_at_the_fermi_level_percent": {"In 5p": 23, "Au 5d": 20, "Pd 4d": 16, "In 5s": 7, "the rest": 34}, "states_at_the_fermi_level_per_eV_per_atom_of_its_element": {"Pd 4d": 0.29, "Au 5d": 0.091, "In 5s": 0.13, "In 5p": 0.41}}, "ground_state": {"method": "r²SCAN", "program": "our DFT code", "energy_above_hull_meV_per_atom": 20, "magnetic_order": "none"}, "notes_on_the_results": {"notes": ["Within 1.5 eV of the Fermi level the density of states, per eV and atom and averaged over about 0.1 eV, is highest (0.82) at the lower end of that range. Within 1.5 eV of the Fermi level it is lowest (0.26) at −0.15 eV."]}, "run_times": {"this_property": ["Our DFT code, r²SCAN single point with density of states (6 atoms, 700 k-points, 3,468-point k-mesh for the density of states): 30 s on 16 vCPUs (AMD EPYC)."]}}